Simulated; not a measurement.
{"formula": "Ti3Zn3N", "space_group": "Fd-3m", "property": "surface energy and work function", "of": {"face": "(1 0 0)", "terminations": ["4 Ti, with Ti at 0.79 Å beneath it as cut", "Ti, with 2 Zn at 0.16 Å beneath it as cut"]}, "method": {"name": "r²SCAN on a slab", "program": "dft", "known_error": "In our r²SCAN tests on four faces of Fe and Ni, work functions were 0.25 to 1.0 eV too low, and Fe's mean surface energy matched measurement; other magnets' are untested."}, "notes": ["Those differ slightly, which adds to the error of any difference between the runs, and can by itself fail a check.", "The slab was started in the crystal's magnetic order, and no other was tried at the face.", "The surface stress is rough: in our test on one face of a metal, it went from 0.8 to 1.9 N/m with the mesh and the thickness.", "The cut breaks 30.8 Ti–Zn (2.68 to 3.01 Å), 18.5 Ti–Ti (2.91 to 3.06 Å), 12.3 Zn–Zn (2.47 to 2.71 Å) and 6.2 Ti–N (2.11 Å) bonds per nm², for the two new faces together.", "The slab's two sides differ, so its energy and stress are their means, and any pair of numbers is in the order of the terminations.", "The slab is bare and stoichiometric. A learned potential (PET-OMat) chose its cut and starting positions, from which r²SCAN relaxed it, with its middle held. A reconstruction may have been missed, and no other thickness was tried."], "caution": "The crystal's structure or ground state is in some doubt; see the notes after the results.", "values": {"mean_surface_energy_J_per_m2": 2.15, "work_function_eV": [3.65, 4.13], "mean_tensile_surface_stress_averaged_over_directions_N_per_m": 0.9, "outer_atoms_move_out_from_slab_middle_A": [{"Ti": -0.13}, {"Ti": -0.21}]}, "structure": {"origin_choice": 2, "cell": {"a": 11.4}, "sites": [["Ti", "48f", 0.4445, 0.125, 0.125], ["Zn", "16c", 0, 0, 0], ["Zn", "32e", 0.2089, 0.2089, 0.2089], ["N", "16d", 0.5, 0.5, 0.5]], "relaxed_in": "r²SCAN", "starting_structure": "a calculated one from the Materials Project", "slab": {"atoms": 56, "thickness_A": 11.4, "surface_cell": {"a": 8.06, "b": 8.06, "gamma": 90.0}}}, "ground_state": {"method": "r²SCAN", "program": "dft", "energy_above_hull_meV_per_atom": 0, "magnetic_order": "antiferromagnetic", "kind_of_order_is_decided_in_this_method": false}, "notes_on_the_results": {"notes": ["Another cut of this face gives 2.23 J/m², as the mean of its two sides.", "The remaining notes are on the crystal's structure and ground state.", "The magnetic order is undecided, since the lowest states are too close to rank with confidence. DFT often gives a metal weak moments that the real one lacks, so this one's may not be real."]}, "run_times": {"this_property": ["The learned potential PET-OMat, first guess at the structure, which DFT may not use (28 atoms): 9 s on 4 vCPUs (Intel Xeon).", "The learned potential PET-OMat, screening and relaxations of candidate slabs, 4 runs: from 48 s (at most 96 atoms, 1 face) to 2.0 min (at most 127 atoms, 1 face) on 16 vCPUs, summing to 6.0 min.", "r²SCAN relaxation in a fixed cell, 4 runs (spin-polarised, cell with vacuum): from 2.6 min (56 atoms, 25 k-points, 5 steps) to 12 min (84 atoms, 20 k-points, 6 steps) on 16 vCPUs (AMD EPYC), summing to 28 min.", "r²SCAN single point, 7 runs (spin-polarised): from 2.3 min (56 atoms, 49 k-points, cell with vacuum) to 10 min (28 atoms, 588 k-points) on 16 vCPUs (AMD EPYC), summing to 45 min.", "r²SCAN relaxation in a fixed cell, with its SCF unconverged, 5 runs (spin-polarised, cell with vacuum): from 31 min (56 atoms, 25 k-points) to 6.9 h (84 atoms, 20 k-points, 3 steps) on 16 vCPUs (AMD EPYC), summing to 16 h.", "r²SCAN relaxation in a fixed cell (56 atoms, 25 k-points, spin-polarised, cell with vacuum, 7 steps): 97 min on 32 vCPUs (AMD EPYC).", "r²SCAN single point (28 atoms, 595 k-points, spin-polarised): 98 min on 16 vCPUs (AMD EPYC).", "r²SCAN relaxation in a fixed cell, out of memory, 2 runs (84 atoms, 20 k-points, spin-polarised, cell with vacuum): 3 to 5 s each on 32 vCPUs (AMD EPYC).", "Together these used 359 vCPU-hours.", "These runs were for 7 cuts of its faces together."]}}